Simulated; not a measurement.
{"formula": "CaWO4", "space_group": "I4_1/a", "property": "relaxed structure and ground state", "method": {"name": "r²SCAN", "program": "ABINIT 10.8.3", "in_general": "The crystal is relaxed with density functional theory in ABINIT, a plane-wave PAW code, using r²SCAN, a meta-GGA functional, with spin. DFT starts from a learned potential's guess (PET-MAD or PET-OMat) where that lies near the starting structure, and from the starting structure too where the guess goes far. A few collinear magnetic orders are tried wherever a moment survives, and the relaxation keeps the starting symmetry unless such an order lowers it. All this is at 0 K, for perfectly ordered crystals, without zero-point energy, spin–orbit coupling, a Hubbard U or long-range dispersion forces. ABINIT's PAW files are the JTH set, which was made with PBE.", "caveats": ["With this program's PAW files, the formation energies of some oxides, nitrides and fluorides lay 0.04 to 0.07 eV per atom from another program's in tests."]}, "values": {"volume_Å3_per_atom": 13.0, "density_g_per_cm3": 6.13, "formation_energy_eV_per_atom": -2.857, "band_gap_eV": 4.56, "least_direct_gap_eV": 4.56, "magnetic_order": "none"}, "structure": {"origin_choice": 2, "cell": {"a": 5.243, "c": 11.352}, "sites": [["Ca", "4a", 0, 0.25, 0.125], ["W", "4b", 0, 0.25, 0.625], ["O", "16f", 0.1548, 0.009, 0.7111]], "relaxed_in": "r²SCAN", "starting_structure": "a measured one from the Crystallography Open Database", "before_relaxation": {"space_group": "I4_1/a", "origin_choice": 2, "cell": {"a": 5.243, "c": 11.374}, "sites": [["Ca", "4a", 0, 0.25, 0.125], ["W", "4b", 0, 0.25, 0.625], ["O", "16f", 0.1488, 0.0038, 0.7159]]}}, "measured": ["Measured at an unlisted temperature: a = 5.243 Å and c = 11.374 Å (Hazen et al., Journal of Physics and Chemistry of Solids, 1985; COD 9009627). The relaxed volume is 0.2% smaller. In the measured cell, the relaxed fractional coordinates put every atom within 0.07 Å of its measured place."], "notes_on_the_results": {"notes": ["Relaxed CaWO₄: space group I4_1/a, 12 atoms in the primitive cell, 13.00 Å³ per atom, 6.13 g/cm³", "Neighbours: Ca has 8 O (4 at 2.44 and 4 at 2.46 Å) [CaO₈ triangular dodecahedron]. W has 4 O at 1.79 Å [WO₄ tetrahedron, angles 107 to 114°]. O has 1 W at 1.79 Å and 2 Ca at 2.44 and 2.46 Å. The shortest Ca–W distance is 3.71 Å, Ca–Ca 3.86 Å and W–W 3.86 Å.", "Formation energy: −2.857 eV per atom, from fcc Ca (space group Fm-3m), bcc W (space group Im-3m) and O₂ molecules.", "Magnetism: no moments survive from a start with parallel spins.", "Band gap (r²SCAN): 4.56 eV, direct, at Γ."]}, "run_times": {"this_calculation": ["ABINIT, r²SCAN single point, 2 runs (12 atoms): 2.1 min (32 k-points, spin-polarised, light settings) and 2.6 min (128 k-points) on 16 vCPUs (AMD EPYC).", "The learned potential PET-OMat, finite-difference Hessian to precondition DFT's relaxation (12 atoms): 9 s on 4 vCPUs (AMD EPYC).", "ABINIT, r²SCAN relaxation (12 atoms, 32 k-points, 2 steps): 3.7 min on 16 vCPUs (AMD EPYC).", "ABINIT, r²SCAN single point with band energies (12 atoms, 75 k-points, bands at 83 k-points): 3.5 min on 16 vCPUs (AMD EPYC).", "Together these used 3.2 vCPU-hours."]}}